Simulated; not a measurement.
{"material": "amorphous SiO₂/largely crystalline HfO₂ with an oxide layer of 50% La and 50% Mo", "family": "dipole layers between amorphous silica and largely crystalline hafnia", "design": {"dopant": "La", "codopant": "Mo", "share": 50}, "added_cations_1e14_per_cm2": {"La": 3.63, "Mo": 3.63}, "method": "Learned potentials made this structure. NEP89 quenched the two films, and PET-MAD relaxed them, and then, with every mass set to 25 u, melted the middle of the stack at 5000 K, held it at 3200 K for 4.5 ps, cooled it to 1400 K in 9 ps and then to 100 K, and relaxed it. r²SCAN at 500 eV (PAW, Γ point, dipole correction) then relaxed it for up to 12 steps, towards 0.12 eV/Å. Atoms tagged 0 stayed where the potentials put them, and those tagged 2 moved as one body. The undoped stacks' and crystalline oxides' values were calculated beforehand in the DFT code, with the same PAW files. A threshold shift is the vacuum step of a blank, which is the same stack with a layer of HfO₂, less this stack's.", "check_against_measurements": "This method missed its check: for six elements, differences between mean shifts were 0.32 V off, where 0.25 was allowed and predicting no change gives 0.44. That supports a large change's direction, and not its size. The other quantities are unchecked. No measured shift was compared for Mo.", "limits": "There is no silicon channel, gate metal or fixed charge, and the layer was put at the interface by hand. The potentials have no explicit long-range electrostatics. PET-MAD's energies favour large dipoles more than r²SCAN's do, so it probably exaggerates differences between layers. The slab's free faces can set its gap. The melt's height is fixed by an assumed volume for each oxide, which the added thickness mostly repeats.", "note": "This is one small glass. Its step scatters from glass to glass by 0.6 to 1.2 V, depending on the layer, so only the mean of many is a prediction. A state's shares are as the DFT code divides it among the atoms, and another division would give other shares.", "zero_of_the_shifts": "The blank only adds HfO₂ to HfO₂, which should shift nothing, yet its vacuum step lies 0.26 ± 0.05 V from that of the stack with no layer, for an unknown cause. So the zero of these shifts is unsure by about that much, and those from the blank were mostly more negative than the measured ones.", "threshold_shift_of_all_cells_V": {"mean": -0.446, "standard_error": 0.066, "cells": 127, "mean_from_the_stack_with_no_layer": -0.179}, "r2SCAN": {"vacuum_step_hafnia_less_silica_eV": -0.601, "slab_gap_eV": 2.398, "highest_filled_state_shares": {"O": 0.94, "Si": 0.0, "Hf": 0.06, "La": 0.0, "Mo": 0.0}, "lowest_empty_state_shares": {"O": 0.38, "Si": 0.0, "Hf": 0.01, "La": 0.05, "Mo": 0.55}, "threshold_shift_V": -0.544, "largest_force_left_eV_per_angstrom": 0.119, "dopants": {"La": {"effective_coordination_number": 5.02, "oxygen_bond_angstrom": 2.383, "share_of_its_oxygens_on_Si": 0.4, "share_of_its_oxygens_on_Hf": 0.2}, "Mo": {"effective_coordination_number": 3.94, "oxygen_bond_angstrom": 1.771, "share_of_its_oxygens_on_Si": 0.12, "share_of_its_oxygens_on_Hf": 0.31}}, "Si_O_Si_bridges": 42, "oxygens_on_one_Si": 12, "O_O_bonds": 0}, "structure_from_the_learned_potentials": {"cell_angstrom": [10.5, 10.5, 30.0], "elements": "O O O O O O O O O Si O O Si Si O Si Si Si O O O O O O O Si O O O O O Si O O O O O O O O O O Si Si Si O Si O O O Si O O O Si Si O O Si Si Si O Si O Si Si O O Si O Si Si O Hf O O Hf Hf Hf O O Hf Hf O O O O Hf O O O O Hf Hf Hf Hf Hf O O O O Hf Hf O O O Hf O Hf O O O Hf Hf O O Hf O O Hf O Hf O O O Hf Hf O O O O O O Hf O O O O O O O O O O O O O La O La La O Mo O O O Mo O O O O O Mo O O Mo La O O O", "tags": "01101110110101000101001000100111001000011100110111111101000100000100111121112212122111121122111111222112222212221121222222121221111122122212111111111111111111111111111111", "positions_angstrom": [[2.528, 2.356, 7.71], [2.635, 8.56, 10.576], [0.199, 1.846, 12.663], [9.384, 2.866, 5.437], [2.669, 2.167, 12.211], [0.873, 4.071, 11.68], [9.585, 9.61, 13.186], [5.701, 1.542, 8.095], [4.268, 1.777, 10.191], [1.494, 7.696, 9.857], [9.777, 0.232, 5.706], [1.268, 6.283, 10.608], [1.121, 2.605, 8.484], [8.291, 10.127, 12.325], [4.651, 5.591, 5.167], [5.046, 5.304, 8.321], [5.757, 1.38, 6.482], [9.072, 9.005, 9.587], [10.267, 6.33, 7.522], [4.583, 4.869, 12.27], [6.161, 8.542, 7.824], [0.676, 4.146, 8.327], [6.965, 5.782, 17.4], [8.3, 8.687, 6.155], [2.06, 7.514, 8.308], [2.782, 2.344, 6.091], [3.863, 10.33, 12.004], [6.246, 7.569, 5.381], [6.214, 5.723, 7.289], [8.664, 10.08, 10.733], [10.494, 8.331, 10.008], [0.034, 5.35, 11.104], [2.756, 3.814, 5.403], [6.211, 10.37, 6.008], [4.346, 7.898, 12.573], [10.495, 1.789, 7.642], [9.468, 9.701, 8.161], [2.093, 6.323, 5.998], [4.251, 1.66, 5.869], [5.313, 8.932, 10.29], [1.156, 2.082, 10.015], [7.788, 7.939, 9.636], [6.706, 8.83, 6.327], [8.045, 3.649, 6.023], [4.049, 8.83, 11.326], [6.795, 2.292, 10.523], [3.29, 5.213, 5.986], [6.272, 3.168, 17.403], [9.606, 5.709, 12.364], [5.242, 6.564, 9.369], [4.0, 1.409, 11.73], [5.409, 3.973, 9.153], [5.268, 1.884, 12.637], [2.019, 4.402, 15.186], [1.117, 7.121, 7.036], [6.791, 2.213, 12.143], [1.428, 1.684, 5.442], [7.371, 4.934, 5.195], [9.78, 4.975, 8.288], [1.18, 2.48, 11.591], [6.162, 5.963, 5.684], [6.855, 2.518, 6.046], [9.676, 9.382, 6.59], [8.59, 4.231, 7.463], [10.389, 1.69, 6.01], [6.15, 7.945, 9.308], [3.717, 4.89, 7.516], [0.492, 8.458, 6.345], [3.29, 3.894, 16.027], [9.466, 5.165, 9.864], [5.559, 2.405, 9.44], [2.876, 1.552, 17.86], [3.527, 9.102, 24.833], [0.455, 8.856, 18.315], [0.174, 2.645, 20.618], [5.49, 3.37, 20.217], [1.778, 2.701, 24.403], [1.779, 7.95, 24.4], [10.302, 4.225, 19.435], [7.03, 6.661, 24.769], [3.596, 0.341, 21.003], [3.527, 5.286, 23.302], [5.278, 7.949, 24.401], [8.792, 5.628, 19.169], [1.687, 5.022, 19.308], [3.743, 6.881, 15.267], [5.242, 5.745, 19.271], [0.032, 0.036, 23.302], [10.488, 7.884, 20.14], [10.41, 2.058, 15.371], [0.026, 3.852, 24.826], [5.277, 9.416, 23.013], [1.563, 1.181, 20.591], [5.31, 1.454, 20.6], [5.464, 7.195, 20.692], [10.027, 1.522, 17.337], [6.966, 4.547, 19.28], [7.072, 5.522, 21.111], [0.029, 6.662, 24.769], [3.529, 1.412, 24.775], [1.779, 4.166, 23.011], [3.487, 9.201, 19.381], [1.791, 6.702, 20.625], [8.78, 9.42, 23.009], [1.78, 1.439, 22.821], [8.781, 6.691, 22.815], [8.778, 2.699, 24.396], [0.029, 9.104, 24.827], [8.868, 1.331, 20.629], [7.025, 3.85, 24.822], [5.275, 1.437, 22.815], [7.029, 1.41, 24.766], [8.802, 6.945, 20.76], [3.725, 4.42, 19.368], [5.278, 6.688, 22.817], [5.254, 8.484, 19.176], [5.276, 2.7, 24.396], [8.778, 4.169, 23.008], [8.784, 1.44, 22.813], [0.028, 5.285, 23.301], [1.781, 6.688, 22.818], [7.028, 0.034, 23.3], [10.482, 0.212, 21.304], [3.528, 3.853, 24.829], [9.18, 6.022, 15.581], [7.027, 5.286, 23.301], [3.528, 0.035, 23.306], [0.002, 5.538, 21.212], [7.327, 8.021, 15.641], [9.383, 0.427, 18.942], [3.483, 7.952, 21.03], [9.962, 3.537, 17.624], [1.781, 9.414, 23.009], [8.78, 7.952, 24.397], [7.03, 0.594, 21.16], [3.528, 6.661, 24.773], [0.028, 1.411, 24.773], [5.276, 4.167, 23.006], [3.394, 5.357, 21.159], [7.029, 9.102, 24.826], [9.042, 7.964, 17.851], [3.627, 4.641, 17.381], [7.249, 8.097, 20.848], [8.262, 3.079, 19.82], [7.14, 9.084, 12.819], [0.986, 6.96, 13.906], [3.46, 0.072, 17.804], [0.75, 0.268, 14.374], [4.628, 3.979, 14.978], [8.769, 7.399, 13.558], [0.007, 4.056, 14.398], [6.381, 6.178, 13.921], [8.134, 6.896, 16.764], [1.342, 1.766, 18.356], [5.97, 0.798, 18.742], [7.852, 1.149, 12.674], [2.11, 7.542, 15.134], [0.343, 10.207, 16.718], [2.192, 7.749, 18.814], [3.119, 2.298, 16.426], [2.618, 9.221, 14.702], [8.072, 1.119, 16.679], [5.597, 4.655, 13.585], [1.1, 7.646, 16.576], [5.517, 0.663, 15.796], [6.395, 1.425, 17.114], [5.193, 8.817, 14.392], [1.534, 10.039, 19.518], [7.067, 3.613, 12.971], [3.5, 2.304, 19.234]]}, "structure_after_r2SCAN": {"cell_angstrom": [10.5, 10.5, 30.0], "elements": "O O O O O O O O O Si O O Si Si O Si Si Si O O O O O O O Si O O O O O Si O O O O O O O O O O Si Si Si O Si O O O Si O O O Si Si O O Si Si Si O Si O Si Si O O Si O Si Si O Hf O O Hf Hf Hf O O Hf Hf O O O O Hf O O O O Hf Hf Hf Hf Hf O O O O Hf Hf O O O Hf O Hf O O O Hf Hf O O Hf O O Hf O Hf O O O Hf Hf O O O O O O Hf O O O O O O O O O O O O O La O La La O Mo O O O Mo O O O O O Mo O O Mo La O O O", "tags": "01101110110101000101001000100111001000011100110111111101000100000100111121112212122111121122111111222112222212221121222222121221111122122212111111111111111111111111111111", "positions_angstrom": [[2.528, 2.356, 7.71], [2.628, 8.446, 10.642], [0.156, 1.435, 12.286], [9.384, 2.866, 5.437], [2.612, 2.199, 12.257], [0.709, 3.953, 11.692], [9.699, 9.651, 13.192], [5.701, 1.542, 8.095], [4.208, 1.882, 10.178], [1.494, 7.62, 9.869], [9.777, 0.232, 5.706], [1.25, 6.177, 10.56], [1.121, 2.605, 8.484], [8.406, 10.183, 12.336], [4.651, 5.591, 5.167], [5.046, 5.304, 8.321], [5.757, 1.38, 6.482], [9.091, 9.004, 9.597], [10.267, 6.33, 7.522], [4.714, 5.105, 12.081], [6.161, 8.542, 7.824], [0.676, 4.146, 8.327], [7.218, 5.828, 17.248], [8.3, 8.687, 6.155], [2.06, 7.514, 8.308], [2.782, 2.344, 6.091], [3.723, 10.384, 11.898], [6.246, 7.569, 5.381], [6.214, 5.723, 7.289], [8.732, 10.097, 10.734], [10.5, 8.282, 9.997], [-0.012, 5.299, 11.114], [2.756, 3.814, 5.403], [6.211, 10.37, 6.008], [4.445, 8.006, 12.596], [10.495, 1.789, 7.642], [9.468, 9.701, 8.161], [2.093, 6.323, 5.998], [4.251, 1.66, 5.869], [5.281, 8.967, 10.26], [1.264, 2.062, 9.964], [7.781, 7.968, 9.644], [6.706, 8.83, 6.327], [8.045, 3.649, 6.023], [4.043, 8.857, 11.33], [6.782, 2.216, 10.47], [3.29, 5.213, 5.986], [6.598, 3.187, 17.03], [9.635, 5.776, 12.373], [5.244, 6.575, 9.358], [3.948, 1.466, 11.707], [5.443, 3.982, 9.14], [5.254, 1.89, 12.582], [2.406, 4.818, 15.267], [1.117, 7.121, 7.036], [6.784, 2.196, 12.087], [1.428, 1.684, 5.442], [7.371, 4.934, 5.195], [9.78, 4.975, 8.288], [1.121, 2.4, 11.531], [6.162, 5.963, 5.684], [6.855, 2.518, 6.046], [9.676, 9.382, 6.59], [8.59, 4.231, 7.463], [10.389, 1.69, 6.01], [6.144, 7.964, 9.317], [3.717, 4.89, 7.516], [0.492, 8.458, 6.345], [3.712, 4.125, 15.9], [9.426, 5.138, 9.859], [5.539, 2.412, 9.427], [3.265, 1.69, 17.583], [3.965, 9.188, 24.517], [0.745, 9.014, 18.114], [0.608, 2.751, 20.275], [5.946, 3.388, 19.909], [2.216, 2.787, 24.087], [2.217, 8.036, 24.084], [10.751, 4.319, 19.07], [7.468, 6.747, 24.453], [4.039, 0.397, 20.7], [3.965, 5.372, 22.986], [5.716, 8.035, 24.085], [9.231, 5.738, 18.762], [2.117, 5.109, 18.986], [4.088, 6.967, 15.296], [5.665, 5.804, 19.142], [0.47, 0.122, 22.986], [10.954, 8.023, 19.997], [10.978, 2.114, 15.092], [0.464, 3.938, 24.51], [5.715, 9.502, 22.697], [2.017, 1.297, 20.3], [5.755, 1.478, 20.302], [5.862, 7.335, 20.404], [10.449, 1.567, 17.002], [7.392, 4.614, 19.038], [7.606, 5.56, 20.81], [0.467, 6.748, 24.453], [3.967, 1.498, 24.459], [2.217, 4.251, 22.695], [3.874, 9.285, 19.048], [2.196, 6.805, 20.314], [9.218, 9.506, 22.693], [2.218, 1.525, 22.505], [9.219, 6.777, 22.499], [9.216, 2.785, 24.08], [0.467, 9.19, 24.511], [9.324, 1.413, 20.31], [7.463, 3.936, 24.506], [5.713, 1.523, 22.499], [7.467, 1.496, 24.45], [9.234, 7.053, 20.427], [4.161, 4.478, 19.17], [5.716, 6.774, 22.501], [5.647, 8.547, 18.816], [5.714, 2.786, 24.08], [9.216, 4.255, 22.692], [9.222, 1.526, 22.497], [0.466, 5.371, 22.985], [2.219, 6.773, 22.501], [7.466, 0.12, 22.984], [10.923, 0.328, 20.989], [3.966, 3.939, 24.512], [9.47, 6.257, 15.663], [7.465, 5.372, 22.984], [3.966, 0.121, 22.99], [0.395, 5.594, 20.849], [7.57, 8.134, 15.716], [9.852, 0.448, 18.643], [3.893, 8.061, 20.714], [10.428, 3.697, 17.151], [2.219, 9.5, 22.693], [9.218, 8.038, 24.081], [7.488, 0.668, 20.845], [3.966, 6.746, 24.456], [0.466, 1.497, 24.456], [5.714, 4.253, 22.69], [3.771, 5.439, 20.894], [7.467, 9.188, 24.51], [9.256, 8.175, 17.968], [4.212, 4.793, 17.235], [7.657, 8.174, 20.578], [8.75, 3.127, 19.366], [7.279, 9.119, 12.838], [1.261, 6.876, 13.829], [3.872, 0.221, 17.492], [1.107, 0.257, 14.016], [4.921, 4.165, 14.746], [8.939, 7.483, 13.594], [0.302, 4.319, 14.812], [6.642, 6.362, 13.701], [8.397, 7.05, 16.854], [1.719, 1.895, 18.036], [6.407, 0.848, 18.442], [7.861, 1.178, 12.668], [2.37, 7.441, 15.087], [0.683, 10.254, 16.437], [2.556, 7.87, 18.531], [3.519, 2.519, 16.203], [2.802, 9.129, 14.661], [8.5, 1.261, 16.348], [5.801, 4.869, 13.333], [1.265, 7.636, 16.463], [5.909, 0.678, 15.505], [6.799, 1.466, 16.801], [5.409, 8.822, 14.44], [1.965, 10.181, 19.199], [7.109, 3.666, 12.757], [3.849, 2.382, 19.014]]}, "run_times": ["melt and quench of 2 cells with the learned potential PET-MAD, 64 runs (170 atoms): 2,538 to 6,444 s each on 4 vCPUs (AMD EPYC, Intel Xeon).", "r²SCAN relaxation, 128 runs (170 atoms): 143 to 1,009 s each on 16 vCPUs (AMD EPYC, Intel Xeon).", "HSE06 single point, 4 runs (170 atoms): 505 to 1,265 s each on 16 vCPUs (AMD EPYC, Intel Xeon)."]}